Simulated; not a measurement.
{"formula": "Rb2TeO4", "space_group": "C2/m", "property": "effective masses", "method": {"name": "r²SCAN without spin–orbit coupling or phonons, as the bare bands' conductivity masses, averaged over each edge's carriers at 300 K", "program": "The DFT code and BoltzTraP2 26.3.1", "known_error": "We have no test on bands as narrow as its holes', whose masses depend strongly on the functional, and whose real carriers often hop as small polarons, while in our tests the electrons' masses of 12 semiconductors were 8% off HSE06's."}, "notes": ["A carrier's mass is the harmonic mean over directions.", "The distance to the next band is the least at one k-point, among the states within 0.1 eV of the edge.", "A density-of-states mass gives the effective density of states at 300 K, and can lie under the conductivity mass where a band isn't parabolic.", "Coordinates of k are in the reciprocal axes of the conventional cell.", "The remaining notes are on the crystal's structure and ground state.", "The gap in r²SCAN is typically 20 to 30% too narrow, by our tests."], "values": {"electron_mass_mₑ": 0.62, "electron_masses_by_direction_mₑ": {"at 14° from [101]": 0.6, "along b": 0.63, "at 16° from [10−1]": 0.64}, "electron_density_of_states_mass_mₑ": 0.6, "effective_density_of_conduction_states_at_300_K_per_cm3": 1.2e+19, "conduction_bottom_at": "Γ", "distance_to_the_next_conduction_band_eV": 1.05, "hole_mass_mₑ": 9.0, "hole_masses_by_direction_mₑ": {"at 6° from a": 5.5, "at 6° from the normal to the ab plane": 11, "along b": 16}, "hole_density_of_states_mass_mₑ": 6.6, "effective_density_of_valence_states_at_300_K_per_cm3": 4.3e+20, "valence_top_at": "zone-boundary point k = (1, 0, −0.5)", "distance_to_the_next_valence_band_eV": 0.08}, "structure": {"cell": {"a": 12.979, "b": 6.329, "c": 7.934, "beta": 116.13}, "sites": [["Rb", "4i", 0.0104, 0, 0.2359], ["Rb", "4i", 0.3451, 0, 0.254], ["Te", "4i", 0.3253, 0, 0.7768], ["O", "4i", 0.1709, 0, 0.6247], ["O", "4i", 0.4097, 0, 0.6441], ["O", "8j", 0.1419, 0.2635, 0.0776]], "relaxed_in": "r²SCAN", "starting_structure": "a calculated one from the Open Quantum Materials Database"}, "ground_state": {"method": "r²SCAN", "program": "dft", "energy_above_hull_meV_per_atom": 0, "magnetic_order": "none"}, "run_times": {"this_property": ["r²SCAN single point with band energies, 5 runs (14 atoms, 36 k-points): from 10 s (bands at 124 k-points) to 23 s (bands at 320 k-points) on 16 vCPUs (Intel Xeon), summing to 75 s.", "BoltzTraP2, band interpolation and Boltzmann transport (14 atoms, 7 bands, 339 irreducible k-points): 6 s on 4 vCPUs (AMD EPYC).", "Together these used 20 vCPU-minutes."]}}